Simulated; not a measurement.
{"series": "Ions by the loss of CO from M(Me-amd)(CO), in the gas", "what_changes": "the central atom, M", "about": "These values are gathered from the members' own records, and the series may have further members that aren't given here. A pair of members is compared in the methods that have both. The methods disagree on it if two put it in opposite orders, each by more than any stated margin, and it's otherwise too close to tell if one is within that margin. Signs are counted likewise. A percentage is null where the mean size is within the margin. Agreement between methods doesn't show that they're right.", "quantities": [{"quantity": "the threshold at 0 K of dissociative ionisation, in eV", "methods_and_checks": ["A threshold is the least energy that an electron has to bring for the parts at rest, with no barrier or resonance calculated, and a negative one means that the step gives out energy. Single points in PySCF, in a triple-zeta basis with diffuse functions (quadruple zeta for CCSD(T)), on ωB97X-D3(BJ) structures, with a shared spin–orbit shift and, unless the value is vertical, zero-point energy. A member may never have been made. Each ion has the lowest form that any start reached. Other isomers weren't searched for, and may lie lower. The check that follows covers only the members that are marked as within it. On 16 measured thresholds of dissociative ionisation (of halomethanes, three hydrides and three carbonyls), ωB97M-V is off by a mean of 0.25 eV (2.1%), which passes the limit of 3% that was set beforehand, as do its trends."], "members": [{"member": "e⁻ + Ru(Me-amd)(CO) → Ru(Me-amd)⁺ + CO + 2 e⁻", "note": "ωB97M-V lies 0.30 eV outside the other functionals' range for this value, so the main value is unsure. In smaller compounds of transition metals where it did so, CCSD(T) usually lay towards the others.", "ωB97M-V": 8.1, "PBE0-D3(BJ)": 8.41, "r²SCAN-D4": 8.65, "B2GP-PLYP-D3(BJ)": 8.54}, {"member": "e⁻ + Rh(Me-amd)(CO) → Rh(Me-amd)⁺ + CO + 2 e⁻", "ωB97M-V": 8.44, "PBE0-D3(BJ)": 8.69, "r²SCAN-D4": 8.9, "B2GP-PLYP-D3(BJ)": 8.97}, {"member": "e⁻ + Ir(Me-amd)(CO) → Ir(Me-amd)⁺ + CO + 2 e⁻", "note": "ωB97M-V lies 0.34 eV outside the other functionals' range for this value, so the main value is unsure. In smaller compounds of transition metals where it did so, CCSD(T) usually lay towards the others.", "ωB97M-V": 9.01, "PBE0-D3(BJ)": 9.34, "r²SCAN-D4": 9.5, "B2GP-PLYP-D3(BJ)": 9.47}], "agreement": {"margin": 0.05, "all methods": {"on_each_member's_sign": {"agree": 3, "disagree": 0}, "on_each_pair's_order": {"agree": 3, "disagree": 0}}, "PBE0-D3(BJ) against ωB97M-V": {"on_each_member's_sign": {"agree": 3, "disagree": 0}, "on_each_pair's_order": {"agree": 3, "disagree": 0}, "mean_difference": 0.297, "mean_absolute_difference_as_percent_of_the_mean_size": 3.5, "mean_absolute_difference_in_changes_between_members_as_percent_of_their_mean_size": 8.8}, "r²SCAN-D4 against ωB97M-V": {"on_each_member's_sign": {"agree": 3, "disagree": 0}, "on_each_pair's_order": {"agree": 3, "disagree": 0}, "mean_difference": 0.5, "mean_absolute_difference_as_percent_of_the_mean_size": 5.9, "mean_absolute_difference_in_changes_between_members_as_percent_of_their_mean_size": 9.9}, "B2GP-PLYP-D3(BJ) against ωB97M-V": {"on_each_member's_sign": {"agree": 3, "disagree": 0}, "on_each_pair's_order": {"agree": 3, "disagree": 0}, "mean_difference": 0.477, "mean_absolute_difference_as_percent_of_the_mean_size": 5.6, "mean_absolute_difference_in_changes_between_members_as_percent_of_their_mean_size": 9.9}}}, {"quantity": "the threshold at 0 K of dissociative attachment, with the electron on what remains, in eV", "methods_and_checks": ["A threshold is the least energy that an electron has to bring for the parts at rest, with no barrier or resonance calculated, and a negative one means that the step gives out energy. Single points in PySCF, in a triple-zeta basis with diffuse functions (quadruple zeta for CCSD(T)), on ωB97X-D3(BJ) structures, with a shared spin–orbit shift and, unless the value is vertical, zero-point energy. A member may never have been made. Each ion has the lowest form that any start reached. Other isomers weren't searched for, and may lie lower. Thresholds of attachment aren't checked against measurements."], "members": [{"member": "e⁻ + Ru(Me-amd)(CO) → Ru(Me-amd)⁻ + CO", "note": "ωB97M-V lies 0.33 eV outside the other functionals' range for this value, so the main value is unsure. In smaller compounds of transition metals where it did so, CCSD(T) usually lay towards the others.", "ωB97M-V": 1.9, "PBE0-D3(BJ)": 2.23, "r²SCAN-D4": 2.36, "B2GP-PLYP-D3(BJ)": 2.29}, {"member": "e⁻ + Rh(Me-amd)(CO) → Rh(Me-amd)⁻ + CO", "note": "The methods disagree on the spin of Rh(Me-amd)⁻: the doublet is lower in ωB97M-V, by up to 0.03 eV. The relaxed Rh(Me-amd)⁻ is taken as the quartet in every method.", "ωB97M-V": 1.89, "PBE0-D3(BJ)": 2.12, "r²SCAN-D4": 2.34, "B2GP-PLYP-D3(BJ)": 2.37}, {"member": "e⁻ + Ir(Me-amd)(CO) → Ir(Me-amd)⁻ (rearranged) + CO", "note": "Ir(Me-amd)⁻ has 1 stretched or broken Ir–N bond (3.11 Å). So this value isn't comparable with an intact ion's. ωB97M-V lies 0.46 eV outside the other functionals' range for this value, so the main value is unsure. In smaller compounds of transition metals where it did so, CCSD(T) usually lay towards the others. The spin–orbit shift, which is only rough for a transition metal's ions, is 0.36 eV for this value. Its own record has more doubts.", "ωB97M-V": 2.17, "PBE0-D3(BJ)": 2.62, "r²SCAN-D4": 2.7, "B2GP-PLYP-D3(BJ)": 2.77}], "agreement": {"margin": 0.05, "all methods": {"on_each_member's_sign": {"agree": 3, "disagree": 0}, "on_each_pair's_order": {"agree": 2, "disagree": 1}}, "PBE0-D3(BJ) against ωB97M-V": {"on_each_member's_sign": {"agree": 3, "disagree": 0}, "on_each_pair's_order": {"agree": 2, "disagree": 0, "too_close_to_tell": 1}, "mean_difference": 0.337, "mean_absolute_difference_as_percent_of_the_mean_size": 16.9, "mean_absolute_difference_in_changes_between_members_as_percent_of_their_mean_size": 78.6}, "r²SCAN-D4 against ωB97M-V": {"on_each_member's_sign": {"agree": 3, "disagree": 0}, "on_each_pair's_order": {"agree": 2, "disagree": 0, "too_close_to_tell": 1}, "mean_difference": 0.48, "mean_absolute_difference_as_percent_of_the_mean_size": 24.2, "mean_absolute_difference_in_changes_between_members_as_percent_of_their_mean_size": 28.6}, "B2GP-PLYP-D3(BJ) against ωB97M-V": {"on_each_member's_sign": {"agree": 3, "disagree": 0}, "on_each_pair's_order": {"agree": 2, "disagree": 0, "too_close_to_tell": 1}, "mean_difference": 0.49, "mean_absolute_difference_as_percent_of_the_mean_size": 24.7, "mean_absolute_difference_in_changes_between_members_as_percent_of_their_mean_size": 75.0}}}]}